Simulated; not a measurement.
{"formula": "Li3Mn2Cr2O8", "space_group": "P-1", "property": "effective masses", "method": {"name": "r²SCAN+U without spin–orbit coupling or phonons, as the bare bands' conductivity masses, averaged over each edge's carriers at 300 K", "program": "The DFT code and BoltzTraP2 26.3.1", "known_error": "We have no test on magnets, whose masses depend strongly on the functional and the U."}, "notes": ["A carrier's mass is the harmonic mean over directions.", "The distance to the next band is the least at one k-point, among the states within 0.1 eV of the edge.", "A density-of-states mass is that of one band with both spins which would hold as many carriers.", "The moments are held in their order, which a real crystal may have lost at 300 K. Another order, even of nearly the same energy, can halve or double a heavy mass.", "These masses can depend strongly on the U, and with the same U two codes differed by a quarter in one of our tests. Real carriers in such a crystal may hop as small polarons, which are left out.", "Coordinates of k are in the reciprocal axes of the conventional cell.", "The remaining notes are on the crystal's structure and ground state.", "In our tests on oxides, the gap in r²SCAN with a U missed measured ones by 0.5 eV on average, and was about as often too wide as too narrow.", "r²SCAN+U can choose the wrong magnetic order, or give one to a crystal that really has none."], "caution": "Some of these results are doubtful; see the notes after them.", "values": {"electron_mass_mₑ": 2.2, "electron_masses_by_direction_mₑ": {"at 20° from [110]": 1.4, "at 20° from [1−10]": 2.7, "at 8° from the normal to the ab plane": 4.1}, "electron_density_of_states_mass_mₑ": 1.4, "effective_density_of_conduction_states_at_300_K_per_cm3": 4.1e+19, "conduction_bottom_at": "zone-boundary point k = (0.5, 0.5, −0.5)", "distance_to_the_next_conduction_band_of_its_spin_eV": 0.38, "distance_to_the_conduction_bottom_of_the_other_spin_eV": 0.81, "hole_mass_mₑ": 1.7, "hole_masses_by_direction_mₑ": {"at 22° from the normal to the ab plane": 0.9, "at 2° from b": 1.9, "at 17° from [10−1]": 6.5}, "hole_density_of_states_mass_mₑ": 1.3, "effective_density_of_valence_states_at_300_K_per_cm3": 3.9e+19, "valence_top_at": "Γ", "distance_to_the_next_valence_band_of_its_spin_eV": 0.97, "distance_to_the_valence_top_of_the_other_spin_eV": 0.95}, "structure": {"cell": {"a": 5.765, "b": 5.79, "c": 5.799, "alpha": 119.77, "beta": 118.27, "gamma": 90.31}, "sites": [["Li", "1b", 0, 0, 0.5], ["Li", "1c", 0, 0.5, 0], ["Li", "1f", 0.5, 0, 0.5], ["Mn", "1e", 0.5, 0.5, 0], ["Mn", "1g", 0, 0.5, 0.5], ["Cr", "1d", 0.5, 0, 0], ["Cr", "1h", 0.5, 0.5, 0.5], ["O", "2i", 0.255, 0.7425, 0.5242], ["O", "2i", 0.2655, 0.2897, 0.5449], ["O", "2i", 0.2878, 0.7475, 0.0213], ["O", "2i", 0.2844, 0.2724, 0.0242]], "relaxed_in": "r²SCAN+U (U = 1.7 eV on Mn and 1 eV on Cr)", "starting_structure": "a calculated one from the Alexandria database"}, "ground_state": {"method": "r²SCAN+U", "program": "dft", "energy_above_hull_meV_per_atom": 32, "magnetic_order": "ferrimagnetic"}, "notes_on_the_results": {"notes": ["The gap of these bands, 1.02 eV, is well under HSE06's, 2.44, but HSE06 can overstate the gaps of such compounds, so either may be the nearer.", "The remaining notes are on the crystal's structure and ground state.", "The crystal's relaxation moved far from the starting structure.", "In rougher runs, whose k-points may differ, another magnetic order lies only 2.9 meV per Mn or Cr atom above the one that is given, and has a gap in r²SCAN+U that is about 0.3 eV wider."]}, "run_times": {"this_property": ["r²SCAN+U single point with band energies, 5 runs (15 atoms, 7×7×7 k-mesh, spin-polarised): from 39 s (bands at 320 k-points) to 63 s (bands at 263 k-points) on 16 vCPUs (Intel Xeon), summing to 4.2 min.", "BoltzTraP2, band interpolation and Boltzmann transport (15 atoms, 3 bands, 694 irreducible k-points): 15 s on 4 vCPUs (AMD EPYC).", "Together these used 68 vCPU-minutes."]}}